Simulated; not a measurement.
{"formula": "EuTe", "space_group": "Fm-3m", "property": "the elastic constants, and the bulk, shear and Young's moduli", "method": {"name": "small strains, starting from the crystal as relaxed in BEEF-vdW", "program": "VASP 6.6.1", "run_in": "BEEF-vdW", "as_run": ["VASP strained the relaxed crystal, in BEEF-vdW."], "in_general": "The cell is strained slightly along each independent direction, its atoms are relaxed, and the elastic constants are read from the stresses, in the ground state's own method and magnetic order. The moduli are Hill's means for a dense polycrystal at 0 K. They say how a perfect crystal gives at first, and nothing of when it yields or breaks. Our DFT code, VASP or ABINIT gives the forces and stresses, and our own scripts fit the constants to them. Outside our DFT code they also relax the atoms, and they correct VASP's stress for its cutoff.", "caveats": ["The ground state's runs didn't search the filling of the open d or f shell, so a state of lower energy, perhaps with a gap, may have been missed."]}, "notes": ["VASP strained the relaxed crystal, in BEEF-vdW."], "structure": {"cell": {"a": 6.658}, "sites": [["Eu", "4a", 0, 0, 0], ["Te", "4b", 0.5, 0.5, 0.5]], "relaxed_in": "BEEF-vdW", "starting_structure": "a measured one from the Crystallography Open Database"}, "values": {"bulk_modulus_in_GPa": 29, "shear_modulus_in_GPa": 22, "Young's_modulus_in_GPa": 52}, "notes_on_the_results": {"notes": ["Elastic constants in GPa (atoms relaxed under strains of about 2%): C₁₁ = 76.6, C₁₂ = 4.9, C₄₄ = 15.3.", "A polycrystal, by Hill's mean: bulk modulus 28.8 GPa, shear modulus 21.7 GPa, Young's modulus 52.0 GPa, Poisson's ratio 0.20."]}, "run_times": {"this_calculation": ["The learned potential PET-OMat, finite-difference Hessian to precondition DFT's relaxation, 3 runs (2 atoms): 1 s each on 4 vCPUs (AMD EPYC), summing to 3 s.", "VASP, BEEF-vdW relaxation in a fixed cell for the elastic constants, 3 runs (2 atoms, 17×17×17 k-mesh, spin-polarised, 1 step): 2.8 to 7.4 min each on 16 vCPUs, summing to 17 min.", "Together these used 4.4 vCPU-hours."]}}